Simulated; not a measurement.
{"material": "amorphous Sn₅₈Zn₄₂ oxide", "nominal_atomic_percent": {"O": 61.24, "Sn": 22.48, "Zn": 16.28}, "how_its_cells_were_made": "The learned potential PET-MAD-S 1.6 cooled 6 melts of about 98 atoms (starting temperature 3200 to 3500 K) at 70 to 220 K/ps, with its pressure corrected to DFT's, to 45% of their starting temperature, and then to 300 K in a few ps. VASP, in r²SCAN+rVV10 without spin, then relaxed each glass's atoms and volume at 0 K. Springs kept the hot anions from pairing. So fast a quench leaves more disorder than a real glass has, and the composition may really crystallise or unmix.", "cell": "Number 6 of 6. One cell's values scatter about the glass's.", "atoms_in_the_cell": {"O": 62, "Sn": 23, "Zn": 16}, "structure": {"method": "A learned potential's quench, last relaxed in r²SCAN+rVV10 by our DFT code.", "cubic_cell_side_angstrom": 10.754, "positions_angstrom": {"O": [[9.23, 10.55, 4.68], [6.11, 9.97, 6.08], [1.0, 0.75, 6.55], [4.12, 5.02, 2.44], [9.1, 2.06, 6.12], [6.64, 9.79, 9.17], [1.35, 10.38, 0.68], [6.94, 9.22, 1.35], [1.91, 6.14, 10.19], [9.83, 5.6, 10.14], [5.38, 7.31, 7.0], [4.11, 0.36, 3.94], [8.44, 7.13, 1.38], [8.46, 10.53, 7.41], [0.17, 0.77, 9.09], [0.72, 3.78, 9.0], [6.64, 5.37, 1.81], [1.02, 0.3, 3.47], [3.13, 8.83, 6.25], [8.7, 3.0, 8.82], [10.4, 6.57, 7.91], [4.06, 9.0, 9.34], [6.46, 1.97, 6.71], [9.67, 10.26, 1.7], [8.11, 7.91, 6.43], [7.7, 8.55, 3.83], [6.34, 2.59, 1.64], [8.67, 3.78, 0.81], [1.15, 2.78, 4.33], [2.51, 8.55, 2.81], [2.81, 1.13, 9.61], [0.61, 2.36, 1.08], [1.63, 8.6, 8.64], [0.63, 4.97, 2.06], [5.09, 8.37, 3.68], [7.92, 5.03, 7.27], [0.79, 5.96, 4.28], [9.0, 5.34, 3.43], [7.21, 7.1, 9.22], [9.32, 2.71, 3.53], [6.47, 4.59, 9.97], [2.92, 3.29, 7.66], [6.6, 3.61, 4.22], [10.5, 4.59, 6.24], [9.56, 8.71, 9.58], [5.34, 4.53, 6.6], [0.38, 8.33, 5.95], [4.17, 3.03, 4.68], [10.37, 8.18, 3.39], [5.21, 7.28, 0.86], [6.44, 6.32, 4.38], [3.71, 3.84, 10.52], [4.52, 10.54, 0.84], [6.92, 0.87, 3.81], [5.74, 1.81, 9.68], [3.64, 2.14, 2.01], [8.48, 0.97, 10.63], [2.39, 6.12, 7.34], [4.09, 0.82, 7.21], [0.31, 7.8, 0.92], [3.32, 6.0, 4.73], [4.37, 6.0, 9.07]], "Sn": [[6.37, 8.11, 5.36], [0.35, 7.3, 9.7], [4.95, 5.24, 0.59], [0.78, 9.4, 2.33], [10.53, 4.19, 4.18], [7.63, 0.57, 5.72], [10.17, 6.58, 2.29], [4.11, 1.78, 0.11], [3.54, 7.7, 7.92], [7.82, 3.8, 2.63], [4.49, 2.67, 6.65], [6.64, 7.39, 2.49], [5.23, 1.88, 3.29], [6.2, 5.72, 8.1], [8.09, 8.71, 8.24], [2.58, 4.75, 8.97], [9.73, 4.64, 8.22], [4.97, 4.96, 4.46], [0.75, 6.43, 6.23], [5.54, 9.07, 10.66], [10.68, 1.22, 4.91], [7.45, 2.64, 10.4], [10.45, 0.82, 0.26]], "Zn": [[2.38, 10.02, 9.86], [7.59, 3.53, 6.1], [9.4, 1.31, 8.09], [1.59, 1.85, 8.21], [4.16, 10.41, 5.69], [7.98, 5.81, 10.72], [4.02, 9.76, 2.58], [8.77, 8.93, 0.57], [0.06, 4.05, 0.34], [1.79, 1.91, 2.59], [2.35, 5.52, 2.98], [8.05, 10.34, 2.86], [5.72, 0.41, 8.19], [1.26, 9.68, 6.95], [9.43, 8.59, 5.04], [3.24, 7.9, 4.47]]}}, "density": {"method": "The volume that VASP's r²SCAN+rVV10 gave after the learned potential's quench.", "known_error": "It was 4% from the measured density (root mean square) in 45 oxide glasses and dense films.", "g_per_cm3": 6.37}, "thermal_conductivity": {"method": "Calculated by the harmonic theory of Allen and Feldman, in r²SCAN+rVV10 without spin, by our plane-wave PAW DFT code. That relaxed the cell's atoms again at its volume, to 0.003 eV/Å, and found its force constants by perturbation theory, at 500 eV and Γ. They were interpolated to 4×4×4 wavevectors, with the long-ranged forces of the Born charges. A mode's diffusivity sums its couplings to the others by the heat flux, and we gave that sum's delta function a Gaussian's standard deviation of 1 meV, which is four spacings of the lower half of the modes. The modes have Bose–Einstein statistics, and the structure is frozen at every temperature. Anharmonicity, the long free paths of sound waves, any electrons' heat and a film's interfaces are left out.", "known_error": "It usually reads low, and it failed its check on films. For about 55 bulk oxide glasses at room temperature, it gave a median 0.8 of the measured value, and 0.65 to 1.1 for eight in ten. About a quarter of those were measured as diffusivities, which we multiplied by our own heat capacities. For 19 oxide and nitride films the median was 0.8 too, but that range was 0.5 to 1.6, and it predicted the changes between one laboratory's films no better than assuming none. In–Zn and In–Ga–Zn oxides read 0.45 to 0.75, and no oxide of Hf or Zr could be checked. Other temperatures are nearly unchecked, and the cold values can be much lower still, as Si₃N₄'s was at 100 K.", "at_300_k_w_per_m_k": 0.805, "along_x_y_and_z_at_300_k_w_per_m_k": [0.808, 0.812, 0.794], "by_temperature_w_per_m_k": {"100 K": 0.445, "150 K": 0.587, "200 K": 0.686, "250 K": 0.756, "300 K": 0.805, "400 K": 0.864, "500 K": 0.897, "600 K": 0.916}}, "dielectric_response": {"method": "Perturbation theory in r²SCAN+rVV10 by our DFT code, on a shifted 2×2×2 mesh, with the ions' part from the harmonic modes at Γ. One soft mode can dominate that part in a cell.", "known_error": "These weren't themselves checked against measurements. In 356 oxide cells both constants were a median 2% above those of a method in VASP, whose static constant erred by about 25% against measured oxides. That one was 1.6 to 1.8 times too high for five of nine films with much La or Zr, and only 0.4 to 0.6 of the four highest measured constants, those of Nb₂O₅, SrTa₂O₆, LaLuO₃ and a bismuth borate.", "electronic_dielectric_constant": 4.3, "static_dielectric_constant": 14.9, "mean_born_charges_e": {"O": -2.06, "Sn": 4.02, "Zn": 2.22}}, "notes_on_the_results": {"remarks": ["1 of the 6 melts showed Bragg peaks at first, and ended amorphous only when cooled again, faster."]}, "run_times": ["r²SCAN+rVV10 relaxation, perturbation theory with a field and Allen–Feldman sums in our DFT code (101 atoms): 827 s on 16 vCPUs (Intel Xeon)."]}